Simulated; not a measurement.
{"material": "Be on BAs(001)", "family": "semiconductors under one contact", "design": {"semiconductor": "BAs", "face": "(001)", "contact": "Be"}, "name": "Be on BAs(001)", "semiconductor": "BAs", "semiconductor_face": "(001)", "contact": "Be", "contact_structure": "hcp", "contact_space_group": "P6_3/mmc", "spin": "none, so any magnetic order is left out", "terminating_element": null, "segregated_element": null, "method": "Periodic cells of alternating semiconductor and contact, each with two interfaces and its own orientation of the contact, which takes the strain. The learned potential PET-MAD chose each cell's endings and arrangement. Our DFT code then relaxed all but the semiconductor's middle in r²SCAN (PAW, 480 eV). A barrier joins r²SCAN's Fermi level to the bulk's HSE06 band edges through the electrostatic potential in that middle, with spin–orbit coupling in the valence edge. It and the interface energy are means of the cell's two interfaces. The interface energy is against the bulk semiconductor and the strained contact, whose strain energy is the learned potential's, at the chemical potentials given, which are in the middle of any range that is left free, and against the pure element for any added atoms. That with no reservoir has each cell at the potentials that favour it least, of those that the two crystals allow. A relaxation has settled once its forces are under 0.12 eV/Å and the next step promises under 0.03 eV, or once they are under 0.35 eV/Å and two steps have gained under 0.03 eV.", "check_against_measurements": {"summary": "The calculated electron barriers were compared with 84 published values, for cleanly laid metals and a few silicides on 16 semiconductors, and their difference between two semiconductors under one contact was 0.42 eV off (root mean square), or 0.38 eV without two partly finished cases. Diamond, SiC, GaN and ZnO were then set aside, as their barriers had been 0.6 to 1.2 eV off in separate checks of changing the contact, and on the other eleven it was 0.30 eV off, against 0.58 eV for predicting none, with barriers that were 0.16 eV too low on average, and nearly 0.4 eV on ZnS, ZnTe and CdTe. The difference between two contacts on one III–V crystal was worse than predicting none, and so was that between two nitrides or other such compounds on Si or Ge. On Ge, counting a later comparison, six of the seven contacts that were calculated under 0.35 eV measure 0.49 to 0.60. The ordered alloys, InAs, GaSb, AlSb, AlP, BP, BAs, BeTe, CdSe, the polar faces of CdS, compound contacts on any of these but Si and Ge, hole barriers, interface energies and the effect of changing the face are unchecked.", "properties": {"electron barrier": {"bar": "missed, with an error in a change of 0.42 eV, against a bar of 0.40 and 1.50 for predicting no change, once two partly finished cases are counted", "least_change_taken_as_resolved": "0.45 eV"}}, "failed": {"a barrier's change between two contacts on one III–V crystal": "an error in a change of 0.22 eV, against a bar of 0.40 and 0.17 for predicting no change", "a barrier's change between two nitrides or other such compounds on Si or Ge": "an error in a change of 0.36 eV, against a bar of 0.40 and 0.26 for predicting no change"}}, "notes": ["arsenic's chemical potential is against its layers as r²SCAN relaxed them, which lie much further apart than in grey arsenic", "every interface is clean and at 0 K; the search lets the outer 3 to 4 Å of each crystal mix, which for a reactive metal can take up most or all of the contact, as that may be only 11 Å thick", "the search is short and can miss the lowest arrangement, and the barriers have no image lowering or band bending", "the k-mesh is shifted to leave out the zone's centre, so states at a band's very edge aren't sampled; a negative barrier means that the Fermi level lies in the band, and its size is rough", "VASP supplied the band edges' small steps from the k-mesh to the true extrema, and the spin–orbit shift"], "caution": "Some of these results are doubtful; see the notes after them.", "electron_barrier_eV": 1.09, "hole_barrier_eV": 0.67, "hse06_band_gap_eV": 1.76, "interface_energy_J_per_m2": 1.72, "interface_energy_with_no_reservoir_J_per_m2": 1.78, "values_are": "means over the cells", "cells_without_a_result": 0, "barrier_standard_error_eV": 0.14, "barrier_standard_error_is": "from these cells' scatter", "chemical_potentials_against_the_elements_eV": {"B": -0.1, "As": -0.1, "Be": 0.0}, "cells": [{"contact_face": "(10-10)", "contact_strains_percent": [-0.4, -5.0], "area_angstrom2": 45.8, "formula": "As40B36Be76", "electron_barrier_eV": 1.1, "hole_barrier_eV": 0.66, "interface_energy_J_per_m2": 1.41, "rough_electron_barriers_at_the_semiconductors_upper_and_lower_faces_from_the_field_in_its_middle_eV": [0.98, 1.22], "k_mesh": [4, 4, 1], "largest_force_eV_per_angstrom": 0.046, "relaxation_settled": true, "thickest_mixed_layer_angstrom": 0.0, "contact_atoms": 76, "contact_atoms_over_3.6_angstrom_from_the_semiconductors": 56, "structure_from_the_learned_potential": {"lattice_angstrom": [[6.769, 0.0, 0.0], [0.0, 6.769, 0.0], [1.727, -0.013, 36.792]], "species": ["Be", "Be", "Be", "Be", "Be", "Be", "Be", "Be", "Be", "Be", "Be", "Be", "Be", "Be", "Be", "Be", "Be", "Be", "Be", "Be", "Be", "Be", "As", "As", "As", "As", "B", "B", "B", "B", "As", "As", "As", "As", "B", "B", "B", "B", "As", "As", "As", "As", "B", "B", "B", "B", "As", "As", "As", "As", "B", "B", "B", "B", "As", "As", "As", "As", "B", "B", "B", "B", "As", "As", "As", "As", "B", "B", "B", "B", "As", "As", "As", "As", "B", "B", "B", "B", "As", "As", "As", "As", "B", "B", "B", "B", "As", "As", "As", "As", "B", "B", "B", "B", "As", "As", "As", "As", "Be", "Be", "Be", "Be", "Be", "Be", "Be", "Be", "Be", "Be", "Be", "Be", "Be", "Be", "Be", "Be", "Be", "Be", "Be", "Be", "Be", "Be", "Be", "Be", "Be", "Be", "Be", "Be", "Be", "Be", "Be", "Be", "Be", "Be", "Be", "Be", "Be", "Be", "Be", "Be", "Be", "Be", "Be", "Be", "Be", "Be", "Be", "Be", "Be", "Be", "Be", "Be", "Be", "Be"], "cartesian_positions_angstrom": [[0.528, 5.078, -13.6], [0.528, 1.693, -13.6], [2.772, 1.693, -13.591], [2.772, 5.078, -13.591], [5.037, 1.693, -13.493], [5.037, 5.078, -13.493], [0.482, 6.77, -12.354], [0.482, 3.385, -12.354], [2.803, 6.77, -12.335], [2.803, 3.385, -12.335], [5.03, 6.771, -12.099], [5.029, 3.386, -12.099], [1.645, 1.694, -11.605], [1.645, 5.078, -11.605], [6.228, 5.077, -11.522], [6.228, 1.693, -11.522], [3.844, 5.077, -11.523], [3.845, 1.693, -11.523], [0.159, 3.384, -10.327], [0.159, 6.769, -10.327], [3.24, 0.001, -10.314], [3.24, 3.385, -10.314], [6.756, 1.69, -8.977], [6.756, 5.075, -8.977], [3.4, 5.077, -8.975], [3.4, 1.692, -8.975], [1.693, 1.694, -7.782], [1.692, 5.08, -7.781], [5.077, 5.08, -7.773], [5.078, 1.694, -7.773], [1.693, 3.387, -6.582], [1.694, 0.003, -6.581], [5.079, 3.387, -6.576], [5.079, 0.003, -6.575], [3.384, 3.385, -5.384], [3.384, 6.77, -5.383], [0.002, 3.385, -5.384], [0.002, 6.77, -5.383], [3.384, 5.078, -4.189], [3.384, 1.693, -4.189], [0.002, 5.078, -4.189], [0.002, 1.693, -4.189], [5.077, 1.692, -2.992], [5.077, 5.077, -2.992], [1.692, 1.692, -2.992], [1.692, 5.077, -2.992], [5.077, 3.384, -1.795], [5.077, 6.769, -1.795], [1.692, 3.384, -1.795], [1.692, 6.769, -1.795], [0.0, 6.769, -0.598], [0.0, 3.384, -0.598], [3.384, 6.769, -0.598], [3.384, 3.384, -0.598], [0.0, 1.692, 0.598], [0.0, 5.077, 0.598], [3.384, 1.692, 0.598], [3.384, 5.077, 0.598], [1.692, 5.077, 1.795], [1.692, 1.692, 1.795], [5.077, 5.077, 1.795], [5.077, 1.692, 1.795], [1.692, 6.769, 2.992], [1.692, 3.384, 2.992], [5.077, 6.769, 2.992], [5.077, 3.384, 2.992], [3.384, 3.383, 4.196], [3.384, 6.768, 4.196], [-0.001, 3.382, 4.178], [-0.001, 6.768, 4.179], [3.385, 5.076, 5.398], [3.385, 1.691, 5.399], [-0.001, 5.075, 5.366], [-0.001, 1.691, 5.367], [5.098, 5.074, 6.579], [5.098, 1.689, 6.579], [1.669, 5.075, 6.577], [1.669, 1.69, 6.578], [5.106, 6.766, 7.777], [1.661, 6.766, 7.775], [5.106, 3.382, 7.776], [1.661, 3.383, 7.774], [3.382, 6.766, 8.898], [3.382, 3.381, 8.897], [6.768, 6.766, 9.047], [6.768, 3.381, 9.046], [3.381, 5.073, 10.056], [3.382, 1.689, 10.057], [6.767, 5.073, 10.286], [6.765, 1.69, 10.286], [4.969, 5.073, 11.372], [4.969, 1.688, 11.374], [1.794, 5.074, 11.373], [1.792, 1.689, 11.372], [2.063, 6.766, 12.538], [4.698, 6.765, 12.539], [4.698, 3.382, 12.538], [2.063, 3.381, 12.538], [1.162, 6.758, 14.605], [1.162, 3.373, 14.605], [5.589, 6.757, 14.607], [5.589, 3.373, 14.607], [3.376, 6.758, 14.645], [3.376, 3.374, 14.645], [6.761, 5.065, 15.366], [6.761, 1.681, 15.366], [4.492, 5.066, 15.433], [4.492, 1.681, 15.433], [2.259, 5.066, 15.432], [2.259, 1.681, 15.432], [6.76, 6.758, 16.653], [6.76, 3.373, 16.653], [2.243, 6.758, 16.668], [2.243, 3.373, 16.668], [4.507, 6.758, 16.67], [4.507, 3.373, 16.67], [5.644, 1.681, 17.345], [5.644, 5.066, 17.345], [1.108, 1.682, 17.346], [1.108, 5.066, 17.346], [3.376, 5.066, 17.369], [3.376, 1.681, 17.369], [3.376, 6.758, 18.676], [3.376, 3.373, 18.676], [1.119, 6.758, 18.664], [1.119, 3.374, 18.664], [5.632, 6.758, 18.663], [5.632, 3.373, 18.663], [2.25, 1.681, 19.31], [2.25, 5.065, 19.31], [6.761, 1.681, 19.323], [6.761, 5.065, 19.323], [4.503, 1.681, 19.311], [4.503, 5.065, 19.311], [2.24, 6.757, 20.619], [2.24, 3.373, 20.619], [6.759, 6.757, 20.629], [6.759, 3.373, 20.629], [4.512, 6.757, 20.619], [4.512, 3.372, 20.619], [1.11, 1.68, 21.271], [1.11, 5.065, 21.271], [5.643, 1.68, 21.274], [5.643, 5.064, 21.274], [3.378, 1.68, 21.256], [3.378, 5.065, 21.256], [1.11, 6.757, 22.577], [1.11, 3.372, 22.577], [5.64, 6.756, 22.58], [5.64, 3.372, 22.58], [3.377, 6.756, 22.582], [3.377, 3.372, 22.582]]}, "structure_relaxed_in_r2scan": {"lattice_angstrom": [[6.769, 0.0, 0.0], [0.0, 6.769, 0.0], [1.709, -0.01, 36.776]], "species": ["Be", "Be", "Be", "Be", "Be", "Be", "Be", "Be", "Be", "Be", "Be", "Be", "Be", "Be", "Be", "Be", "Be", "Be", "Be", "Be", "Be", "Be", "As", "As", "As", "As", "B", "B", "B", "B", "As", "As", "As", "As", "B", "B", "B", "B", "As", "As", "As", "As", "B", "B", "B", "B", "As", "As", "As", "As", "B", "B", "B", "B", "As", "As", "As", "As", "B", "B", "B", "B", "As", "As", "As", "As", "B", "B", "B", "B", "As", "As", "As", "As", "B", "B", "B", "B", "As", "As", "As", "As", "B", "B", "B", "B", "As", "As", "As", "As", "B", "B", "B", "B", "As", "As", "As", "As", "Be", "Be", "Be", "Be", "Be", "Be", "Be", "Be", "Be", "Be", "Be", "Be", "Be", "Be", "Be", "Be", "Be", "Be", "Be", "Be", "Be", "Be", "Be", "Be", "Be", "Be", "Be", "Be", "Be", "Be", "Be", "Be", "Be", "Be", "Be", "Be", "Be", "Be", "Be", "Be", "Be", "Be", "Be", "Be", "Be", "Be", "Be", "Be", "Be", "Be", "Be", "Be", "Be", "Be"], "cartesian_positions_angstrom": [[0.55, 5.077, -13.552], [0.55, 1.693, -13.552], [2.785, 1.693, -13.552], [2.785, 5.077, -13.552], [5.053, 1.693, -13.422], [5.053, 5.078, -13.422], [0.503, 6.77, -12.328], [0.503, 3.385, -12.328], [2.833, 6.77, -12.325], [2.833, 3.385, -12.325], [5.054, 6.77, -12.014], [5.054, 3.385, -12.014], [1.67, 1.693, -11.615], [1.67, 5.078, -11.615], [6.257, 5.077, -11.416], [6.257, 1.693, -11.416], [3.854, 5.077, -11.413], [3.854, 1.693, -11.413], [0.253, 3.385, -10.305], [0.253, 6.769, -10.305], [3.104, 0.0, -10.302], [3.104, 3.385, -10.302], [6.747, 1.692, -8.986], [6.747, 5.077, -8.986], [3.396, 5.077, -8.985], [3.396, 1.693, -8.985], [1.688, 1.692, -7.8], [1.688, 5.077, -7.8], [5.072, 5.077, -7.775], [5.072, 1.692, -7.775], [1.689, 3.385, -6.602], [1.689, 0.0, -6.602], [5.074, 3.384, -6.59], [5.074, -0.0, -6.59], [3.38, 3.385, -5.394], [3.38, 6.769, -5.395], [0.0, 3.385, -5.394], [0.0, 6.769, -5.394], [3.382, 5.077, -4.194], [3.382, 1.692, -4.194], [0.001, 5.077, -4.194], [0.001, 1.692, -4.194], [5.077, 1.692, -2.992], [5.077, 5.077, -2.992], [1.692, 1.692, -2.992], [1.692, 5.077, -2.992], [5.077, 3.384, -1.795], [5.077, 6.769, -1.795], [1.692, 3.384, -1.795], [1.692, 6.769, -1.795], [0.0, 6.769, -0.598], [0.0, 3.384, -0.598], [3.384, 6.769, -0.598], [3.384, 3.384, -0.598], [0.0, 1.692, 0.598], [0.0, 5.077, 0.598], [3.384, 1.692, 0.598], [3.384, 5.077, 0.598], [1.692, 5.077, 1.795], [1.692, 1.692, 1.795], [5.077, 5.077, 1.795], [5.077, 1.692, 1.795], [1.692, 6.769, 2.992], [1.692, 3.384, 2.992], [5.077, 6.769, 2.992], [5.077, 3.384, 2.992], [3.384, 3.384, 4.198], [3.384, 6.768, 4.198], [-0.0, 3.384, 4.181], [-0.0, 6.768, 4.181], [3.384, 5.076, 5.402], [3.384, 1.691, 5.402], [-0.001, 5.076, 5.371], [-0.001, 1.691, 5.371], [5.098, 5.075, 6.584], [5.098, 1.69, 6.584], [1.67, 5.075, 6.584], [1.67, 1.69, 6.584], [5.101, 6.767, 7.781], [1.666, 6.767, 7.781], [5.101, 3.382, 7.781], [1.666, 3.382, 7.781], [3.383, 6.766, 8.912], [3.383, 3.381, 8.912], [6.768, 6.766, 9.044], [6.768, 3.381, 9.044], [3.383, 5.073, 10.075], [3.383, 1.689, 10.074], [6.767, 5.073, 10.273], [6.767, 1.688, 10.273], [4.973, 5.072, 11.381], [4.973, 1.688, 11.38], [1.792, 5.072, 11.38], [1.793, 1.688, 11.38], [2.018, 6.764, 12.558], [4.746, 6.764, 12.559], [4.746, 3.38, 12.559], [2.018, 3.38, 12.558], [1.168, 6.76, 14.647], [1.168, 3.376, 14.647], [5.588, 6.76, 14.648], [5.588, 3.376, 14.648], [3.378, 6.76, 14.694], [3.378, 3.376, 14.694], [6.763, 5.068, 15.391], [6.763, 1.684, 15.391], [4.498, 5.068, 15.455], [4.498, 1.684, 15.455], [2.258, 5.068, 15.454], [2.258, 1.684, 15.454], [6.762, 6.76, 16.663], [6.762, 3.376, 16.663], [2.252, 6.76, 16.682], [2.252, 3.376, 16.682], [4.502, 6.76, 16.682], [4.502, 3.376, 16.682], [5.643, 1.683, 17.352], [5.643, 5.068, 17.352], [1.111, 1.683, 17.352], [1.111, 5.068, 17.352], [3.377, 5.068, 17.372], [3.377, 1.683, 17.372], [3.377, 6.76, 18.683], [3.377, 3.375, 18.683], [1.12, 6.76, 18.679], [1.12, 3.375, 18.679], [5.634, 6.76, 18.678], [5.634, 3.375, 18.678], [2.251, 1.683, 19.316], [2.251, 5.067, 19.316], [6.762, 1.683, 19.327], [6.762, 5.067, 19.327], [4.503, 1.683, 19.316], [4.503, 5.067, 19.316], [2.249, 6.759, 20.628], [2.249, 3.375, 20.628], [6.762, 6.759, 20.648], [6.762, 3.375, 20.648], [4.505, 6.759, 20.628], [4.505, 3.375, 20.628], [1.115, 1.682, 21.299], [1.115, 5.067, 21.299], [5.639, 1.682, 21.299], [5.639, 5.067, 21.299], [3.377, 1.683, 21.266], [3.377, 5.067, 21.266], [1.1, 6.759, 22.589], [1.1, 3.375, 22.589], [5.653, 6.759, 22.589], [5.653, 3.375, 22.589], [3.378, 6.759, 22.591], [3.378, 3.375, 22.591]]}}, {"contact_face": "(0001)", "contact_strains_percent": [3.6, -0.4], "area_angstrom2": 68.7, "formula": "As60B54Be131", "electron_barrier_eV": 0.84, "hole_barrier_eV": 0.92, "interface_energy_J_per_m2": 1.89, "rough_electron_barriers_at_the_semiconductors_upper_and_lower_faces_from_the_field_in_its_middle_eV": [0.79, 0.9], "k_mesh": [4, 4, 1], "largest_force_eV_per_angstrom": 0.079, "relaxation_settled": true, "thickest_mixed_layer_angstrom": 0.0, "contact_atoms": 131, "contact_atoms_over_3.6_angstrom_from_the_semiconductors": 105, "structure_from_the_learned_potential": {"lattice_angstrom": [[-6.769, 0.0, 0.0], [-3.384, -10.154, 0.0], [2.812, 1.668, 39.822]], "species": ["Be", "Be", "Be", "Be", "Be", "Be", "Be", "Be", "Be", "Be", "Be", "Be", "Be", "Be", "Be", "Be", "Be", "Be", "Be", "Be", "Be", "Be", "Be", "Be", "Be", "Be", "Be", "Be", "Be", "As", "As", "As", "As", "As", "As", "B", "B", "B", "B", "B", "B", "As", "As", "As", "As", "As", "As", "B", "B", "B", "B", "B", "B", "As", "As", "As", "As", "As", "As", "B", "B", "B", "B", "B", "B", "As", "As", "As", "As", "As", "As", "B", "B", "B", "B", "B", "B", "As", "As", "As", "As", "As", "As", "B", "B", "B", "B", "B", "B", "As", "As", "As", "As", "As", "As", "B", "B", "B", "B", "B", "B", "As", "As", "As", "As", "As", "As", "B", "B", "B", "B", "B", "B", "As", "As", "As", "As", "As", "As", "B", "B", "B", "B", "B", "B", "As", "As", "As", "As", "As", "As", "B", "B", "B", "B", "B", "B", "As", "As", "As", "As", "As", "As", "Be", "Be", "Be", "Be", "Be", "Be", "Be", "Be", "Be", "Be", "Be", "Be", "Be", "Be", "Be", "Be", "Be", "Be", "Be", "Be", "Be", "Be", "Be", "Be", "Be", "Be", "Be", "Be", "Be", "Be", "Be", "Be", "Be", "Be", "Be", "Be", "Be", "Be", "Be", "Be", "Be", "Be", "Be", "Be", "Be", "Be", "Be", "Be", "Be", "Be", "Be", "Be", "Be", "Be", "Be", "Be", "Be", "Be", "Be", "Be", "Be", "Be", "Be", "Be", "Be", "Be", "Be", "Be", "Be", "Be", "Be", "Be", "Be", "Be", "Be", "Be", "Be", "Be", "Be", "Be", "Be", "Be", "Be", "Be", "Be", "Be", "Be", "Be", "Be", "Be", "Be", "Be", "Be", "Be", "Be", "Be", "Be", "Be", "Be", "Be", "Be", "Be"], "cartesian_positions_angstrom": [[-6.771, -2.5, -15.205], [-5.622, -0.476, -15.175], [-1.148, -0.479, -15.174], [-2.257, -2.472, -15.164], [-4.516, -2.473, -15.162], [-3.386, -8.558, -15.158], [-2.256, -6.533, -15.154], [-4.516, -6.535, -15.155], [-5.628, -4.502, -15.163], [-7.912, -4.502, -15.162], [-5.63, -8.573, -15.149], [-7.912, -8.573, -15.148], [-6.771, -6.556, -15.134], [-3.386, -4.448, -15.133], [-3.386, -0.482, -15.12], [-6.767, -3.795, -13.448], [-3.382, -9.929, -13.433], [-5.683, -1.765, -13.419], [-1.084, -1.767, -13.418], [-6.769, -7.89, -13.387], [-5.608, -9.883, -13.383], [-7.927, -9.88, -13.382], [-3.383, -5.81, -13.37], [-4.543, -3.832, -13.365], [-2.226, -3.831, -13.365], [-7.888, -5.782, -13.355], [-5.647, -5.784, -13.356], [-4.529, -7.911, -13.328], [-9.007, -7.91, -13.327], [-5.068, -6.813, -11.447], [-8.47, -6.805, -11.448], [-1.712, -2.942, -11.332], [-5.054, -2.944, -11.332], [-5.049, -0.406, -11.308], [-1.721, -0.404, -11.307], [-6.77, -6.805, -10.246], [-3.385, -6.744, -10.239], [-6.768, -3.294, -10.182], [-6.77, -0.084, -10.162], [-3.384, -3.264, -10.111], [-3.386, -0.098, -10.079], [-6.766, -5.066, -9.066], [-3.382, -8.467, -9.043], [-3.382, -5.047, -9.038], [-6.768, -8.478, -9.016], [-6.767, -1.693, -8.859], [-3.383, -1.69, -8.804], [-5.082, -5.063, -7.831], [-1.684, -5.062, -7.832], [-8.468, -8.47, -7.815], [-5.068, -8.47, -7.816], [-5.089, -1.691, -7.676], [-1.678, -1.691, -7.676], [-5.074, -6.764, -6.626], [-8.461, -6.763, -6.626], [-5.081, -3.41, -6.559], [-1.686, -3.41, -6.559], [-8.465, -10.126, -6.554], [-5.07, -10.126, -6.554], [-6.768, -6.765, -5.414], [-6.768, -3.404, -5.367], [-3.384, -6.765, -5.413], [-3.384, -3.402, -5.373], [-3.384, 0.018, -5.37], [-6.769, 0.019, -5.364], [-6.768, -5.088, -4.185], [-6.768, -1.692, -4.187], [-3.384, -5.087, -4.187], [-3.384, -1.691, -4.191], [-6.768, -8.446, -4.189], [-3.384, -8.446, -4.186], [-5.077, -8.461, -2.992], [-5.077, -5.077, -2.992], [-8.461, -8.461, -2.992], [-8.461, -5.077, -2.992], [-1.692, -1.692, -2.992], [-5.077, -1.692, -2.992], [-5.077, -6.769, -1.795], [-5.077, -3.384, -1.795], [-8.461, -6.769, -1.795], [-1.692, -3.384, -1.795], [-5.077, -10.154, -1.795], [-8.461, -10.154, -1.795], [-6.769, 0.0, -0.598], [-3.384, -6.769, -0.598], [-3.384, 0.0, -0.598], [-6.769, -6.769, -0.598], [-6.769, -3.384, -0.598], [-3.384, -3.384, -0.598], [-3.384, -8.461, 0.598], [-3.384, -5.077, 0.598], [-6.769, -8.461, 0.598], [-6.769, -5.077, 0.598], [-6.769, -1.692, 0.598], [-3.384, -1.692, 0.598], [-5.077, -1.692, 1.795], [-8.461, -8.461, 1.795], [-1.692, -1.692, 1.795], [-5.077, -8.461, 1.795], [-5.077, -5.077, 1.795], [-8.461, -5.077, 1.795], [-5.077, 0.0, 2.992], [-8.461, -6.769, 2.992], [-1.692, 0.0, 2.992], [-5.077, -6.769, 2.992], [-5.077, -3.384, 2.992], [-1.692, -3.384, 2.992], [-3.385, -3.383, 4.188], [-3.389, -0.0, 4.186], [-6.77, -3.384, 4.188], [-6.766, -0.001, 4.186], [-3.381, -6.773, 4.188], [-6.774, -6.773, 4.188], [-3.391, -1.687, 5.385], [-6.789, -8.466, 5.39], [-6.764, -1.688, 5.384], [-3.366, -8.466, 5.389], [-3.379, -5.079, 5.377], [-6.775, -5.08, 5.377], [-5.078, -8.472, 6.528], [-5.077, -5.043, 6.554], [-1.694, -1.727, 6.568], [-8.462, -5.119, 6.582], [-5.078, -1.646, 6.59], [-8.463, -8.466, 6.65], [-5.078, -6.758, 7.673], [-1.695, -0.012, 7.704], [-5.079, -3.318, 7.756], [-1.694, -3.461, 7.756], [-8.462, -6.767, 7.869], [-8.463, -10.152, 7.896], [-6.785, -3.36, 8.956], [-3.375, -3.363, 8.956], [-6.679, -6.786, 8.967], [-3.477, -6.786, 8.968], [-0.094, -0.005, 9.016], [-3.295, -0.005, 9.017], [-6.357, -5.052, 10.131], [-3.802, -5.053, 10.134], [-7.108, -1.709, 10.174], [-3.053, -1.71, 10.172], [-6.425, -8.456, 10.173], [-3.732, -8.457, 10.174], [-1.7, -2.354, 12.103], [-5.081, -8.077, 12.124], [-3.945, -2.275, 12.136], [-6.227, -2.274, 12.139], [-7.346, -8.118, 12.154], [-2.815, -8.118, 12.154], [-2.814, -4.264, 12.184], [-7.358, -4.262, 12.186], [-8.469, -6.212, 12.251], [-6.236, -6.15, 12.266], [-3.933, -6.153, 12.269], [-5.085, -4.167, 12.278], [-8.468, -8.953, 13.9], [-3.962, -8.959, 13.917], [-6.205, -8.961, 13.917], [-1.704, -0.818, 13.907], [-3.952, -0.792, 13.928], [-6.224, -0.792, 13.929], [-2.838, -2.791, 13.958], [-7.336, -2.791, 13.959], [-5.087, -2.728, 13.966], [-7.336, -6.905, 13.992], [-2.837, -6.907, 13.992], [-1.702, -4.882, 13.996], [-5.088, -6.9, 13.994], [-6.217, -4.839, 14.008], [-3.956, -4.84, 14.009], [-6.216, -2.121, 15.768], [-1.7, -2.125, 15.76], [-7.343, -4.148, 15.767], [-3.954, -2.122, 15.768], [-2.827, -4.147, 15.766], [-8.47, -6.193, 15.768], [-5.085, -4.142, 15.764], [-3.955, -6.184, 15.766], [-2.83, -8.241, 15.746], [-6.216, -6.184, 15.765], [-5.085, -8.24, 15.742], [-0.576, -0.121, 15.712], [-7.34, -8.24, 15.746], [-2.828, -0.121, 15.711], [-5.086, -0.123, 15.709], [-6.214, -0.8, 17.528], [-1.701, -0.8, 17.525], [-7.342, -2.833, 17.542], [-3.958, -0.8, 17.526], [-2.829, -2.833, 17.541], [-1.701, -4.866, 17.547], [-5.086, -2.831, 17.54], [-3.957, -4.867, 17.548], [-2.829, -6.904, 17.536], [-6.214, -4.867, 17.548], [-5.086, -6.905, 17.53], [-3.957, -8.932, 17.529], [-7.342, -6.903, 17.536], [-6.214, -8.932, 17.527], [-8.47, -8.93, 17.526], [-6.213, -2.133, 19.318], [-1.7, -2.133, 19.316], [-7.341, -4.166, 19.323], [-3.957, -2.134, 19.317], [-2.829, -4.167, 19.32], [-8.47, -6.201, 19.321], [-5.085, -4.167, 19.32], [-3.957, -6.202, 19.322], [-2.829, -8.232, 19.316], [-6.213, -6.202, 19.321], [-5.085, -8.232, 19.315], [-0.572, -0.105, 19.315], [-7.341, -8.231, 19.317], [-2.828, -0.104, 19.309], [-5.086, -0.104, 19.309], [-6.216, -0.81, 21.096], [-1.7, -0.809, 21.096], [-7.342, -2.84, 21.103], [-3.958, -0.808, 21.089], [-2.827, -2.843, 21.096], [-1.701, -4.871, 21.1], [-5.088, -2.842, 21.096], [-3.957, -4.87, 21.103], [-2.828, -6.902, 21.105], [-6.214, -4.871, 21.101], [-5.087, -6.902, 21.104], [-3.958, -8.932, 21.105], [-7.342, -6.898, 21.107], [-6.213, -8.931, 21.094], [-8.471, -8.93, 21.093], [-6.209, -2.138, 22.876], [-1.705, -2.138, 22.876], [-7.342, -4.159, 22.892], [-3.957, -2.149, 22.862], [-2.83, -4.177, 22.879], [-8.47, -6.191, 22.887], [-5.084, -4.176, 22.879], [-3.957, -6.203, 22.887], [-2.828, -8.23, 22.882], [-6.213, -6.191, 22.888], [-5.086, -8.23, 22.881], [-0.573, -0.111, 22.915], [-7.341, -8.235, 22.879], [-2.826, -0.116, 22.859], [-5.088, -0.116, 22.859]]}, "structure_relaxed_in_r2scan": {"lattice_angstrom": [[-6.769, 0.0, 0.0], [-3.384, -10.154, 0.0], [2.797, 1.649, 39.855]], "species": ["Be", "Be", "Be", "Be", "Be", "Be", "Be", "Be", "Be", "Be", "Be", "Be", "Be", "Be", "Be", "Be", "Be", "Be", "Be", "Be", "Be", "Be", "Be", "Be", "Be", "Be", "Be", "Be", "Be", "As", "As", "As", "As", "As", "As", "B", "B", "B", "B", "B", "B", "As", "As", "As", "As", "As", "As", "B", "B", "B", "B", "B", "B", "As", "As", "As", "As", "As", "As", "B", "B", "B", "B", "B", "B", "As", "As", "As", "As", "As", "As", "B", "B", "B", "B", "B", "B", "As", "As", "As", "As", "As", "As", "B", "B", "B", "B", "B", "B", "As", "As", "As", "As", "As", "As", "B", "B", "B", "B", "B", "B", "As", "As", "As", "As", "As", "As", "B", "B", "B", "B", "B", "B", "As", "As", "As", "As", "As", "As", "B", "B", "B", "B", "B", "B", "As", "As", "As", "As", "As", "As", "B", "B", "B", "B", "B", "B", "As", "As", "As", "As", "As", "As", "Be", "Be", "Be", "Be", "Be", "Be", "Be", "Be", "Be", "Be", "Be", "Be", "Be", "Be", "Be", "Be", "Be", "Be", "Be", "Be", "Be", "Be", "Be", "Be", "Be", "Be", "Be", "Be", "Be", "Be", "Be", "Be", "Be", "Be", "Be", "Be", "Be", "Be", "Be", "Be", "Be", "Be", "Be", "Be", "Be", "Be", "Be", "Be", "Be", "Be", "Be", "Be", "Be", "Be", "Be", "Be", "Be", "Be", "Be", "Be", "Be", "Be", "Be", "Be", "Be", "Be", "Be", "Be", "Be", "Be", "Be", "Be", "Be", "Be", "Be", "Be", "Be", "Be", "Be", "Be", "Be", "Be", "Be", "Be", "Be", "Be", "Be", "Be", "Be", "Be", "Be", "Be", "Be", "Be", "Be", "Be", "Be", "Be", "Be", "Be", "Be", "Be"], "cartesian_positions_angstrom": [[-6.764, -2.486, -15.228], [-5.599, -0.471, -15.194], [-1.154, -0.468, -15.191], [-2.247, -2.466, -15.175], [-4.506, -2.466, -15.173], [-3.377, -8.536, -15.181], [-2.235, -6.523, -15.187], [-4.511, -6.519, -15.19], [-5.616, -4.489, -15.176], [-7.905, -4.494, -15.178], [-5.626, -8.547, -15.167], [-7.898, -8.549, -15.171], [-6.759, -6.539, -15.177], [-3.374, -4.434, -15.185], [-3.375, -0.486, -15.121], [-6.758, -3.778, -13.494], [-3.372, -9.898, -13.513], [-5.681, -1.75, -13.469], [-1.068, -1.748, -13.469], [-6.76, -7.856, -13.444], [-5.602, -9.854, -13.426], [-7.915, -9.854, -13.428], [-3.369, -5.795, -13.472], [-4.52, -3.829, -13.412], [-2.221, -3.829, -13.411], [-7.884, -5.763, -13.389], [-5.628, -5.766, -13.388], [-4.513, -7.883, -13.37], [-9.002, -7.888, -13.362], [-5.084, -6.795, -11.458], [-8.459, -6.792, -11.459], [-1.722, -2.981, -11.356], [-5.042, -2.984, -11.354], [-5.031, -0.374, -11.337], [-1.738, -0.372, -11.332], [-6.771, -6.82, -10.248], [-3.386, -6.73, -10.262], [-6.767, -3.308, -10.216], [-6.769, -0.075, -10.21], [-3.382, -3.275, -10.128], [-3.385, -0.094, -10.095], [-6.769, -5.073, -9.072], [-3.386, -8.465, -9.064], [-3.385, -5.048, -9.041], [-6.771, -8.484, -9.015], [-6.768, -1.694, -8.906], [-3.385, -1.693, -8.836], [-5.083, -5.062, -7.832], [-1.686, -5.062, -7.832], [-8.472, -8.476, -7.821], [-5.068, -8.476, -7.821], [-5.092, -1.695, -7.703], [-1.677, -1.694, -7.703], [-5.076, -6.768, -6.631], [-8.463, -6.767, -6.631], [-5.086, -3.408, -6.57], [-1.684, -3.407, -6.57], [-8.472, -10.135, -6.567], [-5.068, -10.134, -6.567], [-6.77, -6.771, -5.416], [-6.769, -3.401, -5.37], [-3.385, -6.764, -5.415], [-3.385, -3.399, -5.383], [-3.385, 0.011, -5.382], [-6.769, 0.013, -5.368], [-6.769, -5.088, -4.19], [-6.769, -1.693, -4.187], [-3.385, -5.084, -4.192], [-3.385, -1.693, -4.194], [-6.769, -8.454, -4.194], [-3.385, -8.45, -4.19], [-5.077, -8.461, -2.992], [-5.077, -5.077, -2.992], [-8.461, -8.461, -2.992], [-8.461, -5.077, -2.992], [-1.692, -1.692, -2.992], [-5.077, -1.692, -2.992], [-5.077, -6.769, -1.795], [-5.077, -3.384, -1.795], [-8.461, -6.769, -1.795], [-1.692, -3.384, -1.795], [-5.077, -10.154, -1.795], [-8.461, -10.154, -1.795], [-6.769, 0.0, -0.598], [-3.384, -6.769, -0.598], [-3.384, 0.0, -0.598], [-6.769, -6.769, -0.598], [-6.769, -3.384, -0.598], [-3.384, -3.384, -0.598], [-3.384, -8.461, 0.598], [-3.384, -5.077, 0.598], [-6.769, -8.461, 0.598], [-6.769, -5.077, 0.598], [-6.769, -1.692, 0.598], [-3.384, -1.692, 0.598], [-5.077, -1.692, 1.795], [-8.461, -8.461, 1.795], [-1.692, -1.692, 1.795], [-5.077, -8.461, 1.795], [-5.077, -5.077, 1.795], [-8.461, -5.077, 1.795], [-5.077, 0.0, 2.992], [-8.461, -6.769, 2.992], [-1.692, 0.0, 2.992], [-5.077, -6.769, 2.992], [-5.077, -3.384, 2.992], [-1.692, -3.384, 2.992], [-3.384, -3.38, 4.19], [-3.387, 0.003, 4.188], [-6.77, -3.381, 4.19], [-6.766, 0.003, 4.187], [-3.382, -6.77, 4.19], [-6.772, -6.771, 4.19], [-3.385, -1.683, 5.388], [-6.784, -8.464, 5.392], [-6.767, -1.683, 5.385], [-3.37, -8.464, 5.39], [-3.38, -5.075, 5.381], [-6.772, -5.076, 5.38], [-5.076, -8.472, 6.544], [-5.077, -5.045, 6.561], [-1.69, -1.712, 6.58], [-8.46, -5.107, 6.585], [-5.077, -1.64, 6.588], [-8.462, -8.46, 6.641], [-5.076, -6.761, 7.695], [-1.691, -0.007, 7.74], [-5.078, -3.32, 7.751], [-1.689, -3.44, 7.768], [-8.462, -6.765, 7.853], [-8.461, -10.141, 7.877], [-6.769, -3.352, 8.962], [-3.382, -3.348, 8.953], [-6.686, -6.782, 8.971], [-3.468, -6.776, 8.975], [-0.077, 0.001, 9.028], [-3.305, -0.001, 9.028], [-6.379, -5.055, 10.129], [-3.768, -5.04, 10.124], [-7.005, -1.712, 10.186], [-3.155, -1.715, 10.183], [-6.49, -8.441, 10.19], [-3.662, -8.438, 10.191], [-1.698, -2.392, 12.047], [-5.077, -8.045, 12.104], [-3.934, -2.316, 12.146], [-6.233, -2.319, 12.147], [-7.353, -8.078, 12.166], [-2.802, -8.076, 12.166], [-2.818, -4.263, 12.175], [-7.346, -4.26, 12.182], [-8.464, -6.204, 12.253], [-6.222, -6.169, 12.277], [-3.935, -6.171, 12.285], [-5.083, -4.184, 12.239], [-8.469, -9.0, 13.86], [-3.958, -8.999, 13.878], [-6.204, -8.995, 13.879], [-1.698, -0.837, 13.858], [-3.95, -0.818, 13.882], [-6.216, -0.819, 13.886], [-2.829, -2.783, 13.938], [-7.34, -2.784, 13.942], [-5.084, -2.748, 13.953], [-7.337, -6.943, 13.974], [-2.831, -6.942, 13.974], [-1.704, -4.89, 13.971], [-5.083, -6.956, 13.974], [-6.22, -4.845, 13.976], [-3.955, -4.844, 13.976], [-6.208, -2.129, 15.745], [-1.695, -2.13, 15.734], [-7.342, -4.151, 15.729], [-3.95, -2.131, 15.749], [-2.825, -4.15, 15.727], [-8.464, -6.211, 15.735], [-5.083, -4.142, 15.735], [-3.951, -6.204, 15.731], [-2.827, -8.256, 15.72], [-6.211, -6.207, 15.732], [-5.082, -8.258, 15.718], [-0.57, -0.136, 15.684], [-7.336, -8.259, 15.72], [-2.82, -0.135, 15.68], [-5.084, -0.133, 15.675], [-6.217, -0.814, 17.509], [-1.705, -0.816, 17.502], [-7.341, -2.842, 17.522], [-3.963, -0.813, 17.505], [-2.831, -2.84, 17.524], [-1.704, -4.885, 17.513], [-5.087, -2.838, 17.528], [-3.96, -4.882, 17.514], [-2.832, -6.92, 17.518], [-6.218, -4.885, 17.516], [-5.088, -6.924, 17.514], [-3.96, -8.948, 17.51], [-7.345, -6.922, 17.518], [-6.214, -8.947, 17.51], [-8.472, -8.946, 17.508], [-6.212, -2.134, 19.31], [-1.697, -2.135, 19.308], [-7.342, -4.171, 19.305], [-3.954, -2.134, 19.315], [-2.829, -4.174, 19.306], [-8.467, -6.205, 19.31], [-5.086, -4.172, 19.309], [-3.956, -6.205, 19.309], [-2.829, -8.238, 19.312], [-6.213, -6.207, 19.313], [-5.083, -8.239, 19.311], [-0.573, -0.112, 19.307], [-7.34, -8.238, 19.313], [-2.828, -0.113, 19.296], [-5.087, -0.112, 19.296], [-6.223, -0.816, 21.097], [-1.706, -0.818, 21.095], [-7.345, -2.842, 21.097], [-3.965, -0.818, 21.089], [-2.833, -2.845, 21.104], [-1.705, -4.88, 21.097], [-5.092, -2.846, 21.106], [-3.962, -4.883, 21.098], [-2.836, -6.914, 21.11], [-6.22, -4.88, 21.102], [-5.092, -6.916, 21.106], [-3.961, -8.944, 21.107], [-7.348, -6.917, 21.108], [-6.216, -8.941, 21.102], [-8.475, -8.941, 21.102], [-6.211, -2.136, 22.884], [-1.7, -2.136, 22.883], [-7.341, -4.155, 22.889], [-3.96, -2.142, 22.886], [-2.834, -4.179, 22.891], [-8.468, -6.194, 22.896], [-5.085, -4.176, 22.891], [-3.962, -6.201, 22.893], [-2.836, -8.233, 22.904], [-6.217, -6.196, 22.899], [-5.08, -8.232, 22.9], [-0.576, -0.109, 22.926], [-7.341, -8.238, 22.901], [-2.831, -0.124, 22.872], [-5.09, -0.122, 22.874]]}}, {"contact_face": "(10-10)", "contact_strains_percent": [5.7, 0.8], "area_angstrom2": 68.7, "formula": "As54B49Be100", "electron_barrier_eV": 1.32, "hole_barrier_eV": 0.44, "interface_energy_J_per_m2": 1.85, "k_mesh": [4, 4, 1], "largest_force_eV_per_angstrom": 0.105, "relaxation_settled": true, "thickest_mixed_layer_angstrom": 0.7, "contact_atoms": 100, "contact_atoms_over_3.6_angstrom_from_the_semiconductors": 66, "structure_from_the_learned_potential": {"lattice_angstrom": [[3.384, 6.769, 0.0], [-6.769, 6.769, 0.0], [3.561, -2.417, 34.071]], "species": ["Be", "Be", "Be", "Be", "Be", "Be", "Be", "Be", "Be", "Be", "Be", "Be", "Be", "Be", "Be", "Be", "Be", "Be", "Be", "Be", "Be", "Be", "Be", "Be", "B", "Be", "Be", "Be", "Be", "Be", "As", "As", "As", "As", "As", "As", "B", "B", "B", "B", "B", "B", "As", "As", "As", "As", "As", "As", "B", "B", "B", "B", "B", "B", "As", "As", "As", "As", "As", "As", "B", "B", "B", "B", "B", "B", "As", "As", "As", "As", "As", "As", "B", "B", "B", "B", "B", "B", "As", "As", "As", "As", "As", "As", "B", "B", "B", "B", "B", "B", "As", "As", "As", "As", "As", "As", "B", "B", "B", "B", "B", "B", "As", "As", "As", "As", "As", "As", "B", "B", "B", "B", "B", "B", "As", "As", "As", "As", "As", "As", "B", "B", "B", "B", "B", "B", "As", "As", "As", "As", "As", "As", "Be", "Be", "Be", "Be", "Be", "Be", "Be", "Be", "Be", "Be", "Be", "Be", "Be", "Be", "Be", "Be", "Be", "Be", "Be", "Be", "Be", "Be", "Be", "Be", "Be", "Be", "Be", "Be", "Be", "Be", "Be", "Be", "Be", "Be", "Be", "Be", "Be", "Be", "Be", "Be", "Be", "Be", "Be", "Be", "Be", "Be", "Be", "Be", "Be", "Be", "Be", "Be", "Be", "Be", "Be", "Be", "Be", "Be", "Be", "Be", "Be", "Be", "Be", "Be", "Be", "Be", "Be", "Be", "Be", "Be", "Be"], "cartesian_positions_angstrom": [[-2.808, 7.337, -13.76], [-1.973, 11.536, -13.746], [-1.126, 5.617, -13.748], [1.396, 8.179, -13.745], [-4.497, 8.956, -13.72], [0.564, 3.943, -13.691], [3.118, 6.411, -13.685], [-0.257, 9.836, -13.665], [0.142, 6.95, -12.498], [-3.239, 10.194, -12.477], [-4.061, 5.991, -12.427], [-1.55, 8.577, -12.408], [1.838, 5.165, -12.324], [-2.398, 4.409, -12.293], [-0.82, 2.83, -12.271], [-5.695, 7.541, -12.235], [-1.933, 6.53, -11.909], [-1.189, 10.647, -11.835], [2.185, 7.402, -11.852], [1.423, 2.949, -11.824], [-0.326, 5.021, -11.696], [-2.764, 12.115, -11.67], [0.48, 8.982, -11.642], [-3.559, 8.125, -11.642], [0.084, 1.778, -10.932], [-0.09, 7.083, -10.461], [-3.321, 10.082, -10.41], [-3.557, 6.225, -10.395], [-0.061, 3.497, -10.244], [-6.594, 6.843, -10.194], [-3.406, 8.212, -9.116], [-0.036, 5.319, -9.056], [-3.333, 11.788, -9.027], [0.019, 8.868, -8.979], [-3.404, 4.704, -8.856], [0.003, 1.794, -8.852], [1.694, 5.118, -7.853], [-1.72, 8.466, -7.839], [-5.02, 8.451, -7.802], [-1.678, 5.054, -7.766], [-1.724, 1.761, -7.747], [-1.712, 11.775, -7.724], [-5.051, 10.173, -6.617], [-1.692, 6.775, -6.61], [1.68, 6.785, -6.61], [-5.067, 6.755, -6.589], [-1.751, 10.114, -6.541], [-1.649, 3.408, -6.522], [-6.772, 6.774, -5.402], [0.036, 3.382, -5.37], [0.0, 6.766, -5.4], [-3.392, 3.381, -5.382], [-3.384, 6.778, -5.394], [-3.409, 10.157, -5.359], [0.01, 1.688, -4.189], [0.009, 5.081, -4.189], [0.002, 8.457, -4.191], [-3.386, 5.082, -4.192], [-3.394, 8.46, -4.182], [-3.39, 11.856, -4.187], [-5.077, 5.077, -2.992], [-5.077, 8.461, -2.992], [1.692, 5.077, -2.992], [-1.692, 1.692, -2.992], [-1.692, 5.077, -2.992], [-1.692, 8.461, -2.992], [-5.077, 6.769, -1.795], [-5.077, 10.154, -1.795], [1.692, 6.769, -1.795], [-1.692, 3.384, -1.795], [-1.692, 6.769, -1.795], [-1.692, 10.154, -1.795], [-3.384, 3.384, -0.598], [-3.384, 6.769, -0.598], [-3.384, 10.154, -0.598], [-6.769, 6.769, -0.598], [0.0, 3.384, -0.598], [0.0, 6.769, -0.598], [-3.384, 5.077, 0.598], [-3.384, 8.461, 0.598], [-3.384, 11.846, 0.598], [0.0, 1.692, 0.598], [0.0, 5.077, 0.598], [0.0, 8.461, 0.598], [-1.692, 1.692, 1.795], [-1.692, 5.077, 1.795], [-1.692, 8.461, 1.795], [-5.077, 5.077, 1.795], [-5.077, 8.461, 1.795], [1.692, 5.077, 1.795], [-1.692, 3.384, 2.992], [-1.692, 6.769, 2.992], [-1.692, 10.154, 2.992], [-5.077, 6.769, 2.992], [-5.077, 10.154, 2.992], [1.692, 6.769, 2.992], [-6.771, 6.767, 4.194], [-0.007, 3.384, 4.184], [0.006, 6.765, 4.182], [-3.384, 3.384, 4.194], [-3.39, 6.768, 4.185], [-3.38, 10.151, 4.183], [-0.008, 1.7, 5.387], [0.003, 5.075, 5.377], [0.004, 8.45, 5.383], [-3.389, 5.084, 5.392], [-3.38, 8.462, 5.375], [-3.388, 11.834, 5.389], [-5.076, 8.498, 6.557], [-1.686, 8.428, 6.567], [-1.683, 5.105, 6.568], [1.686, 5.044, 6.581], [-1.703, 11.84, 6.596], [1.686, 8.457, 6.601], [-5.085, 6.837, 7.736], [-1.69, 10.089, 7.757], [-1.691, 3.44, 7.752], [1.687, 6.71, 7.772], [-1.683, 6.764, 7.821], [1.68, 3.373, 7.834], [-3.371, 3.381, 8.943], [-6.76, 6.773, 8.949], [-3.414, 6.794, 8.954], [-3.356, 10.114, 9.0], [-0.046, 3.402, 9.023], [0.028, 6.738, 9.036], [-2.967, 11.835, 10.067], [0.37, 8.473, 10.104], [-3.798, 5.091, 10.117], [-0.466, 1.669, 10.186], [-3.504, 8.427, 10.242], [-0.06, 5.059, 10.282], [-1.405, 4.547, 11.988], [-4.769, 7.902, 12.003], [-0.551, 8.735, 12.061], [-3.791, 11.982, 12.08], [-3.114, 6.086, 12.092], [0.289, 2.694, 12.127], [-2.243, 10.396, 12.272], [0.801, 4.883, 12.451], [-2.62, 8.231, 12.503], [-0.066, 0.607, 12.602], [-3.481, 4.008, 12.662], [-1.864, 2.453, 12.653], [-1.042, 6.63, 12.689], [-4.387, 9.997, 12.711], [-5.221, 5.821, 12.722], [2.008, 6.178, 13.862], [0.331, 7.831, 13.918], [-0.529, 3.646, 13.926], [-3.896, 7.013, 13.952], [-2.223, 5.277, 13.945], [-5.575, 8.678, 13.952], [-1.322, 9.476, 13.99], [-3.086, 11.27, 14.022], [-0.941, 1.519, 14.46], [-0.115, 5.753, 14.491], [-3.482, 9.138, 14.53], [-4.331, 4.887, 14.543], [1.575, 4.061, 14.573], [-1.775, 7.382, 14.614], [-2.63, 3.176, 14.612], [-6.031, 6.602, 14.624], [-4.736, 7.848, 15.913], [-3.925, 12.091, 15.91], [0.322, 2.779, 15.898], [1.172, 7.007, 15.856], [-1.368, 4.473, 15.899], [-0.519, 8.677, 15.92], [-3.062, 6.151, 15.944], [-2.207, 10.382, 15.926], [-4.33, 9.969, 16.494], [-0.087, 0.663, 16.484], [0.739, 4.891, 16.465], [-1.793, 2.358, 16.481], [-0.949, 6.572, 16.521], [-3.472, 4.029, 16.502], [-2.63, 8.26, 16.483], [-5.183, 5.743, 16.5], [-5.59, 8.7, 17.838], [2.009, 6.17, 17.821], [-0.526, 3.621, 17.827], [0.321, 7.857, 17.841], [-2.218, 5.306, 17.878], [-1.367, 9.531, 17.845], [-3.909, 7.006, 17.875], [-3.054, 11.238, 17.85], [1.594, 4.044, 18.381], [-0.936, 1.508, 18.382], [-0.109, 5.732, 18.418], [-2.643, 3.198, 18.442], [-1.8, 7.418, 18.436], [-4.324, 4.885, 18.416], [-3.48, 9.117, 18.42], [-6.024, 6.603, 18.431], [0.332, 2.774, 19.765], [1.181, 7.021, 19.738], [-1.367, 4.447, 19.792], [-0.548, 8.687, 19.778], [-3.068, 6.152, 19.89], [-2.192, 10.382, 19.776], [-4.755, 7.867, 19.786], [-3.915, 12.09, 19.735]]}, "structure_relaxed_in_r2scan": {"lattice_angstrom": [[3.384, 6.769, 0.0], [-6.769, 6.769, 0.0], [3.577, -2.416, 34.021]], "species": ["Be", "Be", "Be", "Be", "Be", "Be", "Be", "Be", "Be", "Be", "Be", "Be", "Be", "Be", "Be", "Be", "Be", "Be", "Be", "Be", "Be", "Be", "Be", "Be", "B", "Be", "Be", "Be", "Be", "Be", "As", "As", "As", "As", "As", "As", "B", "B", "B", "B", "B", "B", "As", "As", "As", "As", "As", "As", "B", "B", "B", "B", "B", "B", "As", "As", "As", "As", "As", "As", "B", "B", "B", "B", "B", "B", "As", "As", "As", "As", "As", "As", "B", "B", "B", "B", "B", "B", "As", "As", "As", "As", "As", "As", "B", "B", "B", "B", "B", "B", "As", "As", "As", "As", "As", "As", "B", "B", "B", "B", "B", "B", "As", "As", "As", "As", "As", "As", "B", "B", "B", "B", "B", "B", "As", "As", "As", "As", "As", "As", "B", "B", "B", "B", "B", "B", "As", "As", "As", "As", "As", "As", "Be", "Be", "Be", "Be", "Be", "Be", "Be", "Be", "Be", "Be", "Be", "Be", "Be", "Be", "Be", "Be", "Be", "Be", "Be", "Be", "Be", "Be", "Be", "Be", "Be", "Be", "Be", "Be", "Be", "Be", "Be", "Be", "Be", "Be", "Be", "Be", "Be", "Be", "Be", "Be", "Be", "Be", "Be", "Be", "Be", "Be", "Be", "Be", "Be", "Be", "Be", "Be", "Be", "Be", "Be", "Be", "Be", "Be", "Be", "Be", "Be", "Be", "Be", "Be", "Be", "Be", "Be", "Be", "Be", "Be", "Be"], "cartesian_positions_angstrom": [[-2.803, 7.311, -13.769], [-1.986, 11.521, -13.758], [-1.15, 5.617, -13.764], [1.394, 8.17, -13.725], [-4.496, 8.946, -13.704], [0.565, 3.917, -13.71], [3.101, 6.415, -13.691], [-0.264, 9.812, -13.689], [0.15, 6.943, -12.475], [-3.246, 10.189, -12.467], [-4.065, 5.985, -12.398], [-1.55, 8.564, -12.411], [1.834, 5.144, -12.331], [-2.423, 4.387, -12.287], [-0.843, 2.815, -12.217], [-5.667, 7.528, -12.172], [-1.93, 6.518, -11.922], [-1.195, 10.634, -11.885], [2.212, 7.373, -11.854], [1.397, 2.946, -11.83], [-0.338, 4.98, -11.792], [-2.768, 12.139, -11.738], [0.452, 8.98, -11.618], [-3.531, 8.116, -11.663], [0.084, 1.767, -10.893], [-0.15, 7.006, -10.459], [-3.365, 10.115, -10.415], [-3.478, 6.255, -10.397], [-0.092, 3.492, -10.273], [-6.546, 6.844, -10.213], [-3.413, 8.254, -9.102], [-0.025, 5.275, -9.014], [-3.33, 11.804, -9.007], [0.014, 8.847, -8.994], [-3.391, 4.779, -8.836], [0.008, 1.783, -8.84], [1.696, 5.113, -7.829], [-1.716, 8.473, -7.853], [-5.018, 8.46, -7.785], [-1.671, 5.059, -7.745], [-1.732, 1.752, -7.762], [-1.703, 11.795, -7.721], [-5.051, 10.176, -6.602], [-1.691, 6.784, -6.608], [1.681, 6.787, -6.605], [-5.069, 6.761, -6.579], [-1.744, 10.122, -6.55], [-1.653, 3.402, -6.525], [-6.772, 6.779, -5.396], [0.034, 3.381, -5.369], [-0.002, 6.772, -5.397], [-3.391, 3.379, -5.383], [-3.38, 6.782, -5.391], [-3.402, 10.155, -5.358], [0.009, 1.69, -4.183], [0.007, 5.081, -4.189], [0.001, 8.459, -4.187], [-3.386, 5.08, -4.192], [-3.393, 8.461, -4.179], [-3.388, 11.855, -4.187], [-5.077, 5.077, -2.992], [-5.077, 8.461, -2.992], [1.692, 5.077, -2.992], [-1.692, 1.692, -2.992], [-1.692, 5.077, -2.992], [-1.692, 8.461, -2.992], [-5.077, 6.769, -1.795], [-5.077, 10.154, -1.795], [1.692, 6.769, -1.795], [-1.692, 3.384, -1.795], [-1.692, 6.769, -1.795], [-1.692, 10.154, -1.795], [-3.384, 3.384, -0.598], [-3.384, 6.769, -0.598], [-3.384, 10.154, -0.598], [-6.769, 6.769, -0.598], [0.0, 3.384, -0.598], [0.0, 6.769, -0.598], [-3.384, 5.077, 0.598], [-3.384, 8.461, 0.598], [-3.384, 11.846, 0.598], [0.0, 1.692, 0.598], [0.0, 5.077, 0.598], [0.0, 8.461, 0.598], [-1.692, 1.692, 1.795], [-1.692, 5.077, 1.795], [-1.692, 8.461, 1.795], [-5.077, 5.077, 1.795], [-5.077, 8.461, 1.795], [1.692, 5.077, 1.795], [-1.692, 3.384, 2.992], [-1.692, 6.769, 2.992], [-1.692, 10.154, 2.992], [-5.077, 6.769, 2.992], [-5.077, 10.154, 2.992], [1.692, 6.769, 2.992], [-6.774, 6.772, 4.194], [-0.009, 3.391, 4.18], [0.005, 6.772, 4.18], [-3.386, 3.39, 4.191], [-3.393, 6.774, 4.183], [-3.383, 10.157, 4.18], [-0.019, 1.709, 5.38], [-0.006, 5.083, 5.373], [0.001, 8.458, 5.378], [-3.4, 5.091, 5.389], [-3.392, 8.47, 5.371], [-3.396, 11.838, 5.387], [-5.092, 8.509, 6.55], [-1.695, 8.444, 6.552], [-1.693, 5.114, 6.56], [1.674, 5.055, 6.58], [-1.716, 11.851, 6.593], [1.678, 8.468, 6.597], [-5.109, 6.851, 7.726], [-1.705, 10.102, 7.754], [-1.706, 3.447, 7.75], [1.669, 6.725, 7.772], [-1.703, 6.786, 7.792], [1.663, 3.385, 7.827], [-3.39, 3.414, 8.94], [-6.785, 6.789, 8.956], [-3.433, 6.823, 8.913], [-3.378, 10.135, 8.995], [-0.066, 3.422, 9.021], [-0.009, 6.76, 9.014], [-3.005, 11.859, 10.059], [0.309, 8.495, 10.089], [-3.774, 5.147, 10.054], [-0.478, 1.701, 10.172], [-3.528, 8.442, 10.217], [-0.088, 5.085, 10.269], [-1.381, 4.526, 12.034], [-4.762, 7.86, 12.022], [-0.548, 8.746, 12.078], [-3.736, 11.944, 12.106], [-3.088, 6.046, 12.07], [0.318, 2.665, 12.176], [-2.199, 10.386, 12.344], [0.853, 4.862, 12.415], [-2.623, 8.24, 12.474], [-0.015, 0.535, 12.641], [-3.469, 3.98, 12.741], [-1.864, 2.467, 12.681], [-1.04, 6.659, 12.724], [-4.349, 9.988, 12.736], [-5.173, 5.757, 12.778], [2.026, 6.15, 13.874], [0.332, 7.831, 13.942], [-0.505, 3.642, 13.967], [-3.868, 6.986, 13.971], [-2.201, 5.262, 13.97], [-5.541, 8.663, 13.977], [-1.299, 9.442, 14.042], [-3.075, 11.266, 14.059], [-0.91, 1.505, 14.448], [-0.105, 5.74, 14.473], [-3.46, 9.127, 14.507], [-4.306, 4.856, 14.57], [1.61, 4.025, 14.595], [-1.745, 7.353, 14.653], [-2.613, 3.17, 14.64], [-6.0, 6.572, 14.636], [-4.726, 7.852, 15.908], [-3.914, 12.086, 15.918], [0.338, 2.766, 15.917], [1.187, 6.99, 15.865], [-1.355, 4.465, 15.911], [-0.501, 8.663, 15.928], [-3.045, 6.127, 15.953], [-2.205, 10.374, 15.942], [-4.33, 9.97, 16.493], [-0.069, 0.654, 16.465], [0.754, 4.866, 16.456], [-1.775, 2.352, 16.483], [-0.944, 6.558, 16.535], [-3.461, 4.023, 16.503], [-2.61, 8.238, 16.472], [-5.167, 5.736, 16.505], [-5.574, 8.678, 17.835], [2.022, 6.156, 17.823], [-0.522, 3.617, 17.845], [0.336, 7.845, 17.848], [-2.204, 5.294, 17.889], [-1.36, 9.518, 17.846], [-3.898, 6.995, 17.894], [-3.049, 11.216, 17.856], [1.609, 4.024, 18.374], [-0.93, 1.498, 18.357], [-0.106, 5.729, 18.403], [-2.634, 3.189, 18.413], [-1.782, 7.404, 18.419], [-4.318, 4.878, 18.394], [-3.468, 9.107, 18.383], [-6.009, 6.58, 18.418], [0.349, 2.749, 19.771], [1.199, 7.0, 19.734], [-1.359, 4.445, 19.791], [-0.539, 8.683, 19.759], [-3.048, 6.142, 19.932], [-2.195, 10.371, 19.768], [-4.747, 7.87, 19.783], [-3.9, 12.075, 19.731]]}}], "notes_on_the_results": {"notes": ["in cells 1, 2 and 3 the two interfaces together are rich in the semiconductor's anions, as the search could choose among a face's endings and add atoms; a real contact with fewer to draw on could have another barrier", "the search could add or remove atoms at the chemical potentials given, as if from a reservoir, and the interface energy includes what that gained; had the two crystals been their only source, with pure elements left over, the same cells would give 1.78 J/m², or less if those elements reacted in turn"]}, "run_times": ["structure search with the learned potential PET-MAD, 4 runs (152 to 245 atoms): 983 to 2,158 s each on 16 vCPUs (AMD EPYC, Intel Xeon).", "r²SCAN relaxation in our DFT code, 3 runs (152 to 245 atoms): 194 to 588 s each on 16 vCPUs (Intel Xeon).", "r²SCAN single point in our DFT code (152 atoms): 1,481 s on 16 vCPUs (Intel Xeon).", "r²SCAN single point in our DFT code, 2 runs (203 to 245 atoms): 468 to 492 s each on 16 vCPUs (AMD EPYC, Intel Xeon)."]}